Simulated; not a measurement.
{"formula": "Ti2Cu3Al", "space_group": "P6_3/mmc", "property": "electric field gradients and quadrupole couplings", "method": {"name": "r²SCAN", "program": "dft", "known_error": "In our tests on 74 crystals, none a known magnet or with a U, 83 quadrupole couplings lay typically 10% from the measured ones, but small ones can be far off, and in four salts with nearly degenerate d orbitals Fe's Mössbauer splittings were mostly 1.6 to 3 times too large."}, "notes": ["The gradients are for atoms at rest. Vzz is the tensor's principal value of largest size. A coupling is the size of eQVzz/h, for the isotope's tabulated quadrupole moment Q (Stone, IAEA, INDC(NDS)-0833, 2021).", "The gradients are those of the magnetic state, whose order, uneven filling of the orbitals or slight distortion can give a site a gradient or an asymmetry that the structure's symmetry forbids. Where it makes a site's atoms differ, the largest is given. An NQR line leaves out the hyperfine field of that order, which would split it.", "The remaining notes are on the crystal's structure and ground state.", "r²SCAN can give a metal moments that are too large, or that the real one lacks, and can choose the wrong order."], "caution": "Some of these results are doubtful; see the notes after them.", "structure": {"cell": {"a": 4.945, "c": 7.881}, "sites": [["Ti", "4f", "1/3", "2/3", 0.0634], ["Cu", "6h", 0.8289, 0.6578, 0.25], ["Al", "2a", 0, 0, 0]], "relaxed_in": "r²SCAN", "starting_structure": "a calculated one from the Alexandria database"}, "values": {"sites": {"Ti": {"Vzz_1e21_V_per_m2": 0.17, "asymmetry": 0.0, "isotope": "49Ti", "quadrupole_coupling_size_MHz": 1.03, "highest_NQR_line_MHz": 0.221}, "Cu": {"Vzz_1e21_V_per_m2": 0.89, "asymmetry": 0.43, "Vzz_axis": "along c", "isotope": "63Cu", "quadrupole_coupling_size_MHz": 4.73, "highest_NQR_line_MHz": 2.43}, "Al": {"Vzz_1e21_V_per_m2": 0.11, "asymmetry": 0.0, "isotope": "27Al", "quadrupole_coupling_size_MHz": 0.376, "highest_NQR_line_MHz": 0.113}}}, "ground_state": {"method": "r²SCAN", "program": "dft", "energy_above_hull_meV_per_atom": 0, "magnetic_order": "ferromagnetic"}, "notes_on_the_results": {"notes": ["At Cu, a coarser mesh of k-points changes the gradient by 11%.", "By Löwdin's projections, Cu's d orbitals hold 9.70 electrons, and dxy + dx²−y² − (dxz + dyz)/2 − dz² is +0.02, with z along the axis of Vzz. These counts move charge from anions to cations, so they compare only between sites with like neighbours, and to about 0.03 electron. A positive imbalance makes Vzz more positive, but uneven p orbitals, which aren't counted, often outweigh it.", "At Ti and Al, a coarser mesh of k-points may change the gradient by up to a quarter, or by 0.04 × 10²¹ V/m² where it is small."]}, "run_times": {"this_property": ["r²SCAN single point with electric field gradients, 2 runs (12 atoms, spin-polarised): 19 s (700 k-points) and 34 s (1,352 k-points) on 16 vCPUs (AMD EPYC).", "r²SCAN single point (12 atoms, 700 k-points, spin-polarised): 25 s on 16 vCPUs (AMD EPYC).", "Together these used 21 vCPU-minutes."]}}